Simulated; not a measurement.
{"formula": "TlIn5S8", "space_group": "Cm", "property": "band gap", "method": {"name": "HSE06, without phonons or spin–orbit coupling, but for the values that name the coupling", "program": "dft", "known_error": "In our tests on 150 semiconductors to which it gave 1 to 4 eV, HSE06 missed the measured gap by 0.3 eV on average, and was up to about 1 eV too narrow in ionic ones."}, "notes": ["HSE06's band edges were sought on its k-mesh, at points where the ground state's bands lie at or near their edges, and where its own levels pointed to a narrower gap. So a place that symmetry doesn't fix is usually taken from those bands, and is only rough.", "The change that spin–orbit coupling makes to the gap is from HSE06 made self-consistent with it.", "Coordinates of k are in the reciprocal axes of the conventional cell."], "structure": {"cell": {"a": 19.226, "b": 3.874, "c": 9.299, "beta": 103.26}, "sites": [["Tl", "2a", 0, 0, 0], ["In", "2a", 0.1143, 0, 0.4263], ["In", "2a", 0.1835, 0, 0.8516], ["In", "2a", 0.4685, 0, 0.5159], ["In", "2a", 0.7571, 0, 0.18], ["In", "2a", 0.8256, 0, 0.6112], ["S", "2a", 0.0545, 0, 0.6422], ["S", "2a", 0.2304, 0, 0.3619], ["S", "2a", 0.3023, 0, 0.0408], ["S", "2a", 0.401, 0, 0.734], ["S", "2a", 0.5386, 0, 0.3016], ["S", "2a", 0.6337, 0, 0.9907], ["S", "2a", 0.7079, 0, 0.6702], ["S", "2a", 0.8834, 0, 0.3932]], "relaxed_in": "r²SCAN", "starting_structure": "a calculated one from the Materials Project"}, "values": {"band_gap_eV": 2.56, "gap_type": "indirect", "valence_top_at": "near k = (1, 0.18, 0)", "conduction_bottom_at": "Γ", "least_direct_gap_eV": 2.62, "least_direct_gap_at": "Γ", "band_gap_with_spin_orbit_eV": 2.56, "least_direct_gap_with_spin_orbit_eV": 2.61}, "ground_state": {"method": "r²SCAN", "program": "dft", "energy_above_hull_meV_per_atom": 6, "band_gap_eV": 2.12, "band_gap_with_spin_orbit_eV": 2.11, "magnetic_order": "none"}, "run_times": {"this_property": ["HSE06 single point with band energies, 2 runs (14 atoms): 33 s (15 k-points, bands at 2 k-points) and 54 s (36 k-points, bands at 6 k-points) on 16 vCPUs (Intel Xeon).", "HSE06+SOC single point with band energies (14 atoms, 15 k-points, bands at 2 k-points): 3.0 min on 16 vCPUs (Intel Xeon).", "Together these used 71 vCPU-minutes."]}}